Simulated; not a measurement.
{"what": "The passage of one V atom through monolayer 1H-MoSe₂ with two neighbouring empty Se columns.", "series": ["Metals through monolayer 1H-MoSe₂ with two neighbouring empty Se columns (the metal changes)", "V through openings in monolayer 1H-MoSe₂ (the opening changes)"], "method": "Plane-wave PAW DFT in our DFT code, with a smooth cutoff about 450 eV, Gaussian smearing of 0.01 eV, a dipole correction and a search for lower electronic states at each minimum and top. Structures, and every value that names no other method, are from r²SCAN+rVV10 on Γ alone, at its own lattice constant. The values of HSE06+rVV10, rev-vdW-DF2, RPBE are single points at those structures, and not their own minima or saddles. HSE06's rVV10 has our DFT code's own fitted damping. RPBE has no dispersion. Each value under energies includes the change that r²SCAN+rVV10 gave on a Γ-centred 3×3 k-mesh. The periodic cell is neutral, with one guest, and the sheet free-standing, with no substrate, metal film or field. Energies are static, with no zero-point or thermal terms, and with collinear spin and no spin–orbit coupling.", "search": "The learned potential PET-MAD-S 1.6 proposed the structures: it dropped the atom on up to ten spots of each face (or of one, where they're alike) and put it at 16 random places in the sheet, all within 3.1 Å of the defect's middle, and relaxed 14 ways through, of which 2 had their minima relaxed in DFT. The minima and tops given here were then relaxed in r²SCAN+rVV10, with every atom free and the cell fixed, the tops by a climbing elastic band. The atom was also dropped into the widest channel, and straight over the potential's best landing, in r²SCAN+rVV10 itself. The path is the lowest over all those hops, which may be joined through copies by symmetry. Hops that looked far lower than the highest weren't climbed. No path was tried on which the atom stays behind in place of one of the sheet's, so a lower route may exist.", "lab_check": "The barriers are unchecked, as we found no measured one for a metal's passage through a known opening. Against related measurements, mostly on supported sheets or bulk crystals, r²SCAN+rVV10 missed two of our marks. Taking a top under the free atom's energy plus 0.3 eV as passable, it gave 4 of 5 reported outcomes (3 of them inferred with DFT's help), but not the only one that was blocked, Au at bilayer silica. For K on graphene it gave a binding 46% (0.46 eV) stronger, and a height just over 7% lower, than those on graphite, against marks of 25% and 7%. It met our marks on 6 bond lengths in graphene's holes (1.2% off on average; 4 are EXAFS fits of N-doped carbon powders) and on adatoms' sites and magnetism (5 of 6 right, but not Co's site).", "known_errors": "The search can miss a lower path or minimum. A second one, with other random starts and twice the effort, moved 5 of 58 random cases' barriers by over 0.1 eV: one down by 0.4 eV (53%), and four up by 8 to 14%. Another learned potential led DFT to a barrier over 0.1 eV lower in 2 of 27 (by 4 to 5%), and to such a deeper minimum in 1 of 28 (by 7% of its binding). Cells about twice as large moved 10 barriers by 0.05 eV on average (1.5% of their mean, but 45% of the smallest), and their binding energies by up to 7%, though the cases that depend most on the k-mesh weren't among them. In 4 cases VASP, on the same structures, differed by up to 0.02 eV in the barrier (at most 8%) and up to 0.13 eV in the binding energy (29% of that one).", "definitions": "A minimum counts if the guest has pulled none of the sheet's atoms from its place and lies within 3.9 Å of the defect's axis, or else only where no other was found. A landing is the lowest such one that an atom dropped from that side relaxed into, which can lie within the sheet, or at which the proposed paths stopped at over 2.2 Å from the middle on that side, if the way from there has the same top. A barrier is the path's top over that landing, so it leaves out the energy to get away again afterwards. The binding energy is the free atom's and the empty sheet's, less that of the deepest minimum that counts, which needn't lie on the path. A height is over the sheet's middle plane, as that lies about the atom. The solid metal is bcc V.", "empty_sheet": {"cell": "Mo27Se50", "unstrained_lattice_constant_A": 3.304, "faces_are_alike": true, "widest_straight_channel_radius_to_the_nuclei_A": 2.0, "cell_moment_muB": {"r²SCAN+rVV10": 0.0, "HSE06+rVV10": 0.0, "rev-vdW-DF2": 0.0, "RPBE": 0.0}, "highest_filled_and_lowest_empty_level_from_the_upper_vacuum_eV": {"r²SCAN+rVV10": [-5.41, -4.77], "HSE06+rVV10": [-5.7, -4.52]}, "about": "This is the lowest form that was found from starts near the plain cut. One whose atoms have hopped to other sites could be lower.", "largest_move_as_the_opening_relaxed_A": 1.86}, "free_atom_moment_muB": {"r²SCAN+rVV10": 5.0, "HSE06+rVV10": 5.0, "rev-vdW-DF2": 5.0, "RPBE": 5.0}, "outcome": "In r²SCAN+rVV10 the opening holds the atom 2.9 eV more tightly than the perfect sheet does, so getting away costs more than passing.", "energies": {"barrier_from_above_eV": {"r²SCAN+rVV10": 0.74, "HSE06+rVV10": 0.6, "rev-vdW-DF2": 0.88, "RPBE": 0.87}, "binding_energy_eV": {"r²SCAN+rVV10": 4.85, "HSE06+rVV10": 4.59, "rev-vdW-DF2": 5.05, "RPBE": 4.24}, "top_over_the_free_atom_eV": {"r²SCAN+rVV10": -3.99, "HSE06+rVV10": -3.71, "rev-vdW-DF2": -4.36, "RPBE": -3.57}, "top_over_the_deepest_minimum_eV": {"r²SCAN+rVV10": 0.85, "HSE06+rVV10": 0.89, "rev-vdW-DF2": 0.69, "RPBE": 0.67}, "deepest_minimum_over_the_solid_metal_eV": {"r²SCAN+rVV10": 0.07}, "top_over_the_solid_metal_eV": {"r²SCAN+rVV10": 0.92}, "deepest_minimum_over_an_adatom_on_the_perfect_sheet_eV": {"r²SCAN+rVV10": -2.87, "HSE06+rVV10": -2.99, "rev-vdW-DF2": -2.89, "RPBE": -2.68}, "top_over_an_adatom_on_the_perfect_sheet_eV": {"r²SCAN+rVV10": -2.02, "HSE06+rVV10": -2.1, "rev-vdW-DF2": -2.2, "RPBE": -2.01}}, "agreement": {"barrier_from_above": "The 4 functionals span 0.28 eV (38% of r²SCAN+rVV10's value), and agree on the sign.", "binding_energy": "The 4 functionals span 0.81 eV (17% of r²SCAN+rVV10's value), and agree on the sign.", "top_over_the_free_atom": "The 4 functionals span 0.79 eV (20% of r²SCAN+rVV10's value), and agree on the sign."}, "rates": {"about": "log₁₀ of the passages a second of an atom at the upper landing, by Arrhenius's law with an assumed, and not calculated, attempt frequency of 10¹³ per second. It leaves out getting away on the far side, and the atom's leaving by easier ways.", "at_100_C": {"r²SCAN+rVV10": 3.0, "HSE06+rVV10": 4.9, "rev-vdW-DF2": 1.1, "RPBE": 1.2, "spread_in_decades": 3.8}, "at_400_C": {"r²SCAN+rVV10": 7.5, "HSE06+rVV10": 8.5, "rev-vdW-DF2": 6.4, "RPBE": 6.5, "spread_in_decades": 2.1}}, "landing_from_above": {"height_A": 1.56, "nearest_neighbours_A": {"Mo": [2.43, 2.45, 3.26], "Se": [2.45, 2.52, 2.65]}, "guest_hirshfeld_moment_muB": 1.09, "guest_bader_charge_e": 0.91, "largest_move_of_a_sheet_atom_A": 0.26, "cell_moment_muB": {"r²SCAN+rVV10": 1.0, "HSE06+rVV10": 1.0, "rev-vdW-DF2": 1.0, "RPBE": 1.0}, "highest_filled_and_lowest_empty_level_from_the_upper_vacuum_eV": {"r²SCAN+rVV10": [-5.19, -4.73], "HSE06+rVV10": [-5.51, -4.57]}}, "deepest_minimum": {"height_A": 1.55, "nearest_neighbours_A": {"Se": [2.48, 2.51, 2.58], "Mo": [2.52, 2.72, 2.73, 3.18]}, "guest_hirshfeld_moment_muB": 2.16, "guest_bader_charge_e": 0.98, "sheet_bonds_opened": ["Mo–Mo from 2.52 to 3.42 Å", "Mo–Mo from 2.70 to 4.20 Å"], "sheet_bonds_made": ["Mo–Mo from 3.89 to 2.37 Å"], "largest_move_of_a_sheet_atom_A": 1.32, "cell_moment_muB": {"r²SCAN+rVV10": 3.0, "HSE06+rVV10": 3.0, "rev-vdW-DF2": 3.0, "RPBE": 3.0}, "highest_filled_and_lowest_empty_level_from_the_upper_vacuum_eV": {"r²SCAN+rVV10": [-5.25, -4.72], "HSE06+rVV10": [-5.55, -4.61]}}, "top_of_the_path": {"height_A": 1.66, "nearest_neighbours_A": {"Mo": [2.41, 2.44], "Se": [2.55, 2.79, 2.92]}, "guest_hirshfeld_moment_muB": 1.72, "guest_bader_charge_e": 0.95, "sheet_bonds_opened": ["Mo–Mo from 2.52 to 3.04 Å", "Mo–Mo from 2.70 to 3.56 Å"], "largest_move_of_a_sheet_atom_A": 0.8, "cell_moment_muB": {"r²SCAN+rVV10": 1.0, "HSE06+rVV10": 1.0, "rev-vdW-DF2": 1.0, "RPBE": 1.0}, "highest_filled_and_lowest_empty_level_from_the_upper_vacuum_eV": {"r²SCAN+rVV10": [-5.21, -4.93], "HSE06+rVV10": [-5.52, -4.82]}, "energy_of_bending_the_sheet_alone_eV": 1.13}, "path": {"about": "From above to below, in r²SCAN+rVV10, without the finer mesh. Energies count from the landing from above, and the images' include the smearing's entropy.", "steps": [{"minimum_eV": 0.0, "height_A": 1.56, "nearest_neighbours_A": {"Mo": [2.43, 2.45, 3.26], "Se": [2.45, 2.52, 2.65]}}, {"hop": "climbed", "top_eV": 0.75, "images_height_A": [1.56, 1.61, 1.66, 1.46, 1.55], "images_eV": [0.0, 0.31, 0.75, 0.25, -0.09], "images_cell_moment_muB": [1.0, 1.0, 1.0, 1.0, 3.0]}, {"minimum_eV": -0.09, "height_A": 1.55, "nearest_neighbours_A": {"Se": [2.48, 2.51, 2.58], "Mo": [2.52, 2.72, 2.73, 3.18]}}, {"hop": "climbed", "top_eV": 0.56, "images_height_A": [1.55, 1.43, 1.42, 0.99, 0.41, -0.0], "images_eV": [-0.09, 0.56, 0.21, 0.37, 0.47, 0.19], "images_cell_moment_muB": [3.0, 3.0, 1.0, 1.0, 1.0, 1.0], "its_dips_relaxed": [{"minimum_eV": 0.21, "height_A": 1.43, "nearest_neighbours_A": {"Mo": [2.44, 2.76, 3.19], "Se": [2.52, 2.55, 2.66]}}]}, {"minimum_eV": 0.19, "height_A": -0.0, "nearest_neighbours_A": {"Mo": [2.21, 2.44, 2.99, 3.02], "Se": [2.71, 2.71, 2.73, 2.73]}}, {"hop": "climbed", "top_eV": 0.55, "images_height_A": [-0.0, -0.67, -1.36, -1.38, -1.55], "images_eV": [0.19, 0.44, 0.22, 0.55, -0.09], "images_cell_moment_muB": [1.0, 1.0, 1.0, 3.0, 3.0], "its_dips_relaxed": [{"minimum_eV": 0.21, "height_A": -1.42, "nearest_neighbours_A": {"Mo": [2.44, 2.76, 3.19], "Se": [2.51, 2.54, 2.66]}}]}, {"minimum_eV": -0.09, "height_A": -1.55, "nearest_neighbours_A": {"Se": [2.48, 2.51, 2.58], "Mo": [2.52, 2.72, 2.73, 3.18]}}, {"hop": "a copy of another by symmetry", "top_eV": 0.75, "images_height_A": [-1.55, -1.46, -1.66, -1.61, -1.56], "images_eV": [-0.09, 0.25, 0.75, 0.31, 0.0], "images_cell_moment_muB": [3.0, 1.0, 1.0, 1.0, 1.0]}, {"minimum_eV": 0.0, "height_A": -1.56, "nearest_neighbours_A": {"Mo": [2.43, 2.45, 3.26], "Se": [2.45, 2.52, 2.65]}}], "crosses_this_far_from_the_axis_A": 3.1, "higher_paths_tops_eV": [0.79]}, "structures": {"about": "Cartesian positions in Å, from r²SCAN+rVV10, of the guest and of 24 of the sheet's atoms about its way.", "cell": [[14.866, 8.583, 0.0], [-14.866, 8.583, 0.0], [0.0, 0.0, 17.0]], "empty": ["Mo 4.09 -3.28 0.00", "Mo 2.14 -0.85 0.00", "Se 3.93 -1.35 1.68", "Se 3.93 -1.35 -1.68", "Mo 5.65 -0.39 0.00", "Mo -0.38 -0.86 0.00", "Mo -2.23 2.57 0.00", "Mo 0.11 2.32 0.00", "Se 0.83 0.56 1.72", "Se 0.83 0.56 -1.72", "Mo -0.78 5.26 0.00", "Se 0.81 4.11 1.64", "Se 0.81 4.11 -1.64", "Mo 4.16 2.47 0.00", "Se 5.73 1.48 1.66", "Se 5.73 1.48 -1.66", "Mo 2.55 5.16 0.00", "Se 4.18 4.30 1.67", "Se 4.18 4.30 -1.67", "Mo 0.88 -3.24 0.00", "Se 2.47 -4.24 1.67", "Se 2.47 -4.24 -1.67", "Se -2.21 -1.35 1.67", "Se -2.21 -1.35 -1.67"], "landing_from_above": ["V 3.23 0.91 1.57", "Mo 4.05 -3.23 -0.01", "Mo 2.25 -0.62 -0.05", "Se 4.09 -1.38 1.75", "Se 4.01 -1.31 -1.68", "Mo 5.77 -0.43 0.03", "Mo -0.33 -0.92 0.01", "Mo -2.21 2.56 -0.01", "Mo 0.12 2.30 0.01", "Se 0.75 0.61 1.85", "Se 0.78 0.53 -1.76", "Mo -0.81 5.27 -0.01", "Se 0.79 4.15 1.63", "Se 0.79 4.13 -1.64", "Mo 4.34 2.39 -0.03", "Se 5.82 1.41 1.78", "Se 5.86 1.41 -1.71", "Mo 2.48 5.19 -0.02", "Se 4.11 4.25 1.65", "Se 4.10 4.28 -1.71", "Mo 0.80 -3.21 0.01", "Se 2.44 -4.19 1.67", "Se 2.42 -4.18 -1.66", "Se -2.21 -1.35 1.67", "Se -2.19 -1.38 -1.66"], "deepest_minimum": ["V 1.74 -1.70 1.61", "Mo 4.08 -3.22 0.08", "Mo 2.81 0.28 0.07", "Se 4.17 -1.22 1.78", "Se 4.01 -1.22 -1.58", "Mo 5.83 -0.41 0.01", "Mo -0.36 -0.99 0.04", "Mo -2.23 2.56 -0.02", "Mo 0.14 2.33 0.01", "Se 0.77 0.61 1.82", "Se 0.90 0.54 -1.65", "Mo -0.81 5.25 -0.02", "Se 0.78 4.15 1.64", "Se 0.77 4.11 -1.67", "Mo 4.21 2.18 0.02", "Se 5.87 1.47 1.70", "Se 5.84 1.44 -1.70", "Mo 2.47 5.13 -0.01", "Se 4.10 4.17 1.64", "Se 4.10 4.16 -1.65", "Mo 0.66 -3.32 0.02", "Se 2.44 -4.18 1.77", "Se 2.44 -4.15 -1.60", "Se -2.25 -1.38 1.65", "Se -2.19 -1.38 -1.66"], "top_of_the_path": ["V 2.98 1.57 1.63", "Mo 4.10 -3.21 0.00", "Mo 2.54 -0.16 -0.03", "Se 4.01 -1.28 1.69", "Se 4.06 -1.30 -1.70", "Mo 5.75 -0.41 -0.01", "Mo -0.38 -1.03 0.01", "Mo -2.24 2.56 0.02", "Mo 0.07 2.25 0.01", "Se 0.67 0.49 1.80", "Se 0.71 0.49 -1.73", "Mo -0.78 5.24 0.03", "Se 0.85 4.07 1.66", "Se 0.80 4.09 -1.62", "Mo 4.35 2.41 -0.16", "Se 5.77 1.46 1.69", "Se 5.90 1.39 -1.80", "Mo 2.50 5.18 -0.03", "Se 4.13 4.25 1.62", "Se 4.13 4.33 -1.75", "Mo 0.67 -3.19 0.01", "Se 2.43 -4.15 1.65", "Se 2.43 -4.14 -1.63", "Se -2.25 -1.40 1.67", "Se -2.23 -1.41 -1.65"]}, "run_times": ["relaxation with r²SCAN+rVV10 in our DFT code (3 atoms): 7 s on 8 vCPUs (AMD EPYC).", "starting structures, relaxed by the learned potential PET-MAD-S 1.6 (77 atoms): 75 s on 4 vCPUs (AMD EPYC).", "r²SCAN+rVV10 relaxations in our DFT code, with searches for lower electronic states, 37 runs (77 to 78 atoms): 185 to 4,389 s each on 16 vCPUs (AMD EPYC, AMD EPYC 9755, Intel Xeon).", "a search for resting places and paths, by the learned potential PET-MAD-S 1.6 (78 atoms): 2,230 s on 8 vCPUs (AMD EPYC).", "r²SCAN+rVV10 climbing elastic band in our DFT code, with a search for lower electronic states at its top, 4 runs (78 atoms): 2,814 to 13,857 s each on 16 vCPUs (AMD EPYC 9755, Intel Xeon).", "single points in our DFT code, with searches for lower electronic states, by r²SCAN+rVV10, rev-vdW-DF2, RPBE, 5 runs (1 to 78 atoms): 73 to 3,217 s each on 16 vCPUs (AMD EPYC, AMD EPYC 9755, Intel Xeon 6975P-C).", "HSE06+rVV10 single point in our DFT code, started from r²SCAN+rVV10's, with searches for lower electronic states, 3 runs (78 atoms): 81 to 177 s each on one H100.", "single points in our DFT code, with searches for lower electronic states, by r²SCAN+rVV10 (77 atoms): 1,048 s on 16 vCPUs (AMD EPYC 9755).", "HSE06+rVV10 single point in our DFT code, started from r²SCAN+rVV10's, with searches for lower electronic states, 2 runs (1 to 77 atoms): 24 to 102 s each on one H200.", "r²SCAN+rVV10 relaxation of the solid metal in our DFT code (1 atoms): 11 s on 8 vCPUs (AMD EPYC)."]}